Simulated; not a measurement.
{"formula": "SrCu(SeO3)2", "space_group": "C2/c", "property": "band gap and magnetic moments under pressure", "method": {"name": "r²SCAN, from cells of slightly less and more volume with the shape and atoms relaxed, at 0 K", "program": "dft", "known_error": "In our tests of r²SCAN on nine mostly stiff crystals without moments, the gap's dE/d ln V was on average 1.0 eV from the measured one and its dE/dP 7 meV per GPa, though a soft crystal's error per GPa can be many times that, and those tests say nothing of a magnet's slopes."}, "notes": ["The remaining notes are on the crystal's structure and ground state.", "r²SCAN can choose the wrong magnetic order, or give one to a crystal that really has none."], "caution": "Some of these results are doubtful; see the notes after them.", "values": {"gap_slope_with_pressure_meV_per_GPa": 2.4, "gap_slope_with_log_volume_eV": -0.11, "least_direct_gap_slope_with_log_volume_eV": -0.1, "log_moment_slope_with_log_volume": -0.04, "hydrostatic_bulk_modulus_GPa": 45.3}, "structure": {"cell": {"a": 8.007, "b": 5.135, "c": 14.915, "beta": 90.34}, "sites": [["Sr", "4e", 0, 0.0541, 0.25], ["Cu", "4a", 0, 0, 0], ["Se", "8f", 0.146, 0.4968, 0.4071], ["O", "8f", 0.0251, 0.293, 0.0823], ["O", "8f", 0.0495, 0.2058, 0.8957], ["O", "8f", 0.1971, 0.4381, 0.3006]], "relaxed_in": "r²SCAN", "starting_structure": "a measured one from the Crystallography Open Database"}, "ground_state": {"method": "r²SCAN", "program": "dft", "energy_above_hull_meV_per_atom": 0, "band_gap_eV": 1.81, "magnetic_order": "antiferromagnetic"}, "notes_on_the_results": {"notes": ["With 2% less and more volume (steps of 0.02 in ln V), and the shape and atoms relaxed, in the same magnetic order, the pressure changes by +0.95 and −0.86 GPa, which is a bulk modulus of 45.3 GPa. Each 1% of volume changes a by 0.60%, b by 0.22% and c by 0.18%, and the angles too.", "The r²SCAN gap changes by +2 meV when squeezed and by −3 meV when stretched, so dE/d ln V is −0.11 eV and dE/dP is 2.4 meV per GPa.", "The least direct gap changes by +1 meV when squeezed and by −3 meV when stretched, so its dE/d ln V is −0.10 eV and its dE/dP is 2.1 meV per GPa. The two sides differ, so that slope is rough.", "The integral of the spin density's size, which is 0.11 μB per atom, changes by +0.07% when squeezed and by −0.07% when stretched, so d ln m/d ln V is −0.04.", "A slope of under 1 eV in the volume is within the method's error, so even its sign is unsure.", "The remaining notes are on the crystal's structure and ground state.", "Without a U, the gap in r²SCAN of a compound with moments on an open d shell can be several times too narrow."]}, "run_times": {"this_property": ["r²SCAN relaxation in a fixed cell, 11 runs (40 atoms, 64 k-points, spin-polarised): from 76 s (3 steps) to 2.5 min (7 steps) on 16 vCPUs (AMD EPYC), summing to 20 min.", "r²SCAN single point with band energies, 3 runs (40 atoms, 64 k-points, spin-polarised): from 52 s (bands at 34 k-points) to 91 s (bands at 52 k-points) on 16 vCPUs (AMD EPYC), summing to 3.8 min.", "Together these used 6.4 vCPU-hours."]}}